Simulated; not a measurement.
{"formula": "CuInTe2", "space_group": "I-42d", "property": "relaxed structure and ground state", "method": {"name": "LDA", "program": "dft", "in_general": "The crystal is relaxed with density functional theory in a plane-wave PAW code, using LDA, the local density approximation, with spin. DFT starts from a learned potential's guess (PET-MAD or PET-OMat) where that lies near the starting structure, and from the starting structure too where the guess goes far. A few collinear magnetic orders are tried wherever a moment survives, and the relaxation keeps the starting symmetry unless such an order lowers it. All this is at 0 K, for perfectly ordered crystals, without zero-point energy, spin–orbit coupling, a Hubbard U or long-range dispersion forces.", "caveats": ["Spin–orbit coupling, which is left out, may narrow or close this gap. In our tests on 257 tellurides, pooled over methods from PBE and r²SCAN to hybrids and G₀W₀, it took 0.2 eV off the gap in the median, and up to 0.6.", "Its PAW files were made for PBE, and in tests two programs' LDA formation energies typically differed by 0.01 eV per atom, and by 0.02 in oxides."]}, "values": {"volume_Å3_per_atom": 28.61, "density_g_per_cm3": 6.29, "formation_energy_eV_per_atom": -0.214, "band_gap_eV": 0.05, "least_direct_gap_eV": 0.05, "magnetic_order": "none"}, "structure": {"cell": {"a": 6.114, "c": 12.246}, "sites": [["Cu", "4a", 0, 0, 0], ["In", "4b", 0, 0, 0.5], ["Te", "8d", 0.2121, 0.25, 0.125]], "relaxed_in": "LDA", "starting_structure": "a measured one from the Crystallography Open Database", "before_relaxation": {"space_group": "I-42d", "cell": {"a": 6.167, "c": 12.34}, "sites": [["Cu", "4a", 0, 0, 0], ["In", "4b", 0, 0, 0.5], ["Te", "8d", 0.225, 0.25, 0.125]]}}, "measured": ["Measured at an unlisted temperature: a = 6.167 Å and c = 12.340 Å (Hahn et al., Zeitschrift für anorganische und allgemeine Chemie 271, 153, 1953; COD 1542207). The relaxed volume is 2.5% smaller. In the measured cell, the relaxed fractional coordinates put every atom within 0.08 Å of its measured place."], "notes_on_the_results": {"notes": ["Relaxed CuInTe₂: space group I-42d, 8 atoms in the primitive cell, 28.61 Å³ per atom, 6.29 g/cm³", "Neighbours: Cu has 4 Te at 2.52 Å [CuTe₄ tetrahedron, angles 105 to 112°]. In has 4 Te at 2.79 Å [InTe₄ tetrahedron]. Te has 2 Cu at 2.52 Å (118° apart) and 2 In at 2.79 Å.", "Formation energy: −0.214 eV per atom, from fcc Cu (space group Fm-3m), tetragonal In (space group I4/mmm) and trigonal Te (space group P3_121).", "Magnetism: no moments. No lower state came from starting with parallel spins.", "Band gap (LDA): 0.05 eV, direct, at Γ. Spin–orbit coupling, which is left out, may narrow or close this gap. In our tests on 257 tellurides, pooled over methods from PBE and r²SCAN to hybrids and G₀W₀, it took 0.2 eV off the gap in the median, and up to 0.6."]}, "run_times": {"this_calculation": ["LDA single point, 5 runs (8 atoms): from 6 s (147 k-points, light settings) to 27 s (147 k-points, spin-polarised, light settings) on 4 vCPUs (Intel Xeon), summing to 76 s.", "LDA relaxation (8 atoms, 200 k-points, 5 steps): 63 s on 4 vCPUs (Intel Xeon).", "LDA single point with band energies, 3 runs (8 atoms, 200 k-points): from 10 s (bands at 3 k-points) to 39 s (bands at 112 k-points) on 4 vCPUs (Intel Xeon), summing to 59 s.", "Together these used 13 vCPU-minutes."]}}